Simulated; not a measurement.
{"material": "Pb(111) on NaCl(110) (rock salt structure)", "family": "metal films on oxides and halides", "design": {"metal": "Pb(111)", "substrate": "NaCl(110)"}, "interface": "Pb(111) on NaCl(110) (rock salt structure)", "metal_structure": "fcc", "model": "A clean film on a clean face, at 0 K. It is strained to a common cell with at least six of its atoms to a layer, and never to a smaller one or a multiple of that, even where the two lattices match, so it usually meets the face at many different sites. The work of adhesion is the work to part them, or twice the metal's surface energy if that is less. The contact angle follows from it by the Young–Dupré equation.", "method": "r²SCAN+rVV10 with PAW, in the DFT code. The learned potential PET-MAD searched for the face's reconstruction and the film's placing, and DFT relaxed the lowest that it found, with the ceramic's lower half held and the film's outer layers rigid. There is no dipole correction. Each material's crystal, the ceramic's surface energy and the metal's were calculated once beforehand, and aren't among this design's timed runs. The crystals are from the DFT code, and a surface energy whose method isn't given above is from the DFT code.", "check_against_measurements": {"summary": "The work of adhesion was compared with published wetting, mostly read at second hand (Harding 1970, Ogino 1973, Li 1992, Gladkikh 2015, and others). Nearly all is of liquid drops, whose works were divided by 0.78, the median ratio of the liquids' measured tensions to the calculated surface energies. On 46 pairs, changes were 0.73 J/m² off, against 0.84 for predicting none, but changes of substrate alone were no better than predicting none, and Fe, Co and Ni on silica came out about 1 J/m² too low. So the least change is supported only for a change of metal. A single contact angle, fitted to all pairs, does better, at 0.60. Pairs that reacted in the laboratory were left out, though some are allowed here, such as Ti on MgO. The angle was not scored, and the height and the barrier are unchecked. Three pairs that were found later, on Y₂O₃ and BaTiO₃, were missed by 0.4 to 0.6 J/m², and leave those figures nearly as they are. Only 16 of the listed crystals were compared, so the rest are unchecked, as are films of Sb, Bi and compounds.", "properties": {"work of adhesion": {"bar": "missed, with an error in a change of 0.73 J/m² where at most 0.45 was allowed, and 73% of signs right where 80% were needed", "least_change_taken_as_resolved": "0.8 J/m²"}}, "failed": {"a work of adhesion's change between two substrates": "an error in a change of 0.68 J/m², against a bar of 0.45 and 0.60 for predicting no change"}}, "work_of_adhesion_J_per_m2": 0.29, "work_to_part_J_per_m2": 0.29, "work_to_part_before_sides_relax_J_per_m2": 0.3, "work_to_part_by_PET_MAD_J_per_m2": 0.16, "given_back_as_sides_relax_J_per_m2": {"film": 0.01, "ceramic": 0.01}, "contact_angle_degrees": 112, "metal_surface_energy_J_per_m2": 0.47, "ceramic_surface_energy_mean_of_both_faces_J_per_m2": 0.47, "first_layer_above_highest_ceramic_atom_angstrom": 3.2, "first_layer_to_nearest_ceramic_atom": {"Pb–Na": {"least_angstrom": 3.6, "mean_angstrom": 3.8, "film_atoms": 10, "film_atoms_near_the_least": 8, "near_means_within_angstrom": 0.35}, "Pb–Cl": {"least_angstrom": 3.18, "mean_angstrom": 3.75, "film_atoms": 10, "film_atoms_near_the_least": 4, "near_means_within_angstrom": 0.35}}, "in_the_top_angstrom_of_a_cell_of_the_bare_face": "1 Cl and 1 Na", "area_angstrom2": 109.6, "film_principal_strains": [0.0636, -0.0305], "angle_as_laid_between_film_shortest_in_plane_bond_and_face_shortest_repeat_degrees": 8.9, "k_mesh": [4, 2, 1], "electron_barrier_with_HSE06_edges_eV": 2.74, "ceramic_HSE06_gap_on_its_mesh_eV": 6.65, "barrier_range_over_the_middle_atoms_eV": 0.24, "barrier_definition": "The bulk's HSE06 conduction edge, lined up on the electrostatic potential at the slab's middle atoms, less the slab's r²SCAN+rVV10 Fermi level. The range is the span of those atoms' line-ups. That span is between single sites of a thin, relaxed slab, and isn't the mean's error. In 173 test designs the innermost atoms alone moved the mean by at most about 0.25 eV.", "structure_relaxed_by_PET_MAD": {"cell_angstrom": [[3.937, 5.567, 0.0], [-11.81, 11.134, 0.0], [0.0, 0.0, 30.854]], "elements": ["Na", "Na", "Na", "Na", "Na", "Cl", "Cl", "Cl", "Cl", "Cl", "Na", "Na", "Na", "Na", "Na", "Cl", "Cl", "Cl", "Cl", "Cl", "Na", "Na", "Na", "Na", "Na", "Cl", "Cl", "Cl", "Cl", "Cl", "Na", "Na", "Na", "Na", "Na", "Cl", "Cl", "Cl", "Cl", "Cl", "Na", "Na", "Na", "Na", "Na", "Cl", "Cl", "Cl", "Cl", "Cl", "Pb", "Pb", "Pb", "Pb", "Pb", "Pb", "Pb", "Pb", "Pb", "Pb", "Pb", "Pb", "Pb", "Pb", "Pb", "Pb", "Pb", "Pb", "Pb", "Pb", "Pb", "Pb", "Pb", "Pb", "Pb", "Pb", "Pb", "Pb", "Pb", "Pb", "Pb", "Pb", "Pb", "Pb", "Pb", "Pb", "Pb", "Pb", "Pb", "Pb"], "positions_angstrom": [[-5.91, 13.923, 5.679], [-1.974, 8.356, 5.679], [-5.91, 8.356, 5.679], [1.963, 2.788, 5.679], [-1.974, 2.788, 5.679], [-5.898, 11.134, 5.5], [-1.961, 5.567, 5.5], [-5.898, 5.567, 5.5], [-9.835, 11.134, 5.5], [1.975, 5.567, 5.5], [-7.864, 11.137, 7.423], [-3.927, 5.57, 7.423], [-3.927, 11.137, 7.423], [-11.8, 11.137, 7.423], [0.01, 5.57, 7.423], [-7.873, 13.918, 7.505], [-3.937, 8.351, 7.505], [-7.873, 8.351, 7.505], [-0.0, 2.784, 7.505], [-0.0, 8.351, 7.505], [-5.905, 13.918, 9.481], [-1.968, 8.351, 9.481], [-5.905, 8.351, 9.481], [1.968, 2.784, 9.481], [-1.968, 2.784, 9.481], [-5.905, 11.134, 9.481], [-1.968, 5.567, 9.481], [-5.905, 5.567, 9.481], [-9.842, 11.134, 9.481], [1.968, 5.567, 9.481], [-7.876, 11.128, 11.482], [-3.939, 5.576, 11.49], [-3.936, 11.134, 11.49], [3.934, 5.567, 11.485], [-0.0, 5.576, 11.485], [-7.886, 13.913, 11.503], [-3.932, 8.354, 11.482], [-7.889, 8.344, 11.487], [0.004, 2.787, 11.508], [0.016, 8.36, 11.496], [-5.916, 13.881, 13.338], [-1.96, 8.387, 13.318], [-5.908, 8.343, 13.305], [1.965, 2.776, 13.365], [-1.961, 2.821, 13.357], [-5.917, 11.104, 13.441], [-1.958, 5.605, 13.446], [-1.966, 11.147, 13.45], [-9.848, 11.111, 13.448], [1.971, 5.581, 13.453], [-4.211, 19.18, 16.776], [-6.166, 16.385, 16.632], [-9.734, 16.85, 16.627], [-7.823, 19.68, 16.778], [-11.403, 20.186, 16.785], [-14.924, 20.81, 16.754], [-9.351, 22.9, 16.659], [-12.864, 23.517, 16.744], [-4.574, 13.084, 16.79], [-2.644, 15.9, 16.68], [-2.614, 17.91, 19.435], [-4.564, 15.107, 19.451], [-8.114, 15.624, 19.453], [-6.178, 18.44, 19.421], [-9.741, 18.945, 19.427], [-13.289, 19.478, 19.43], [-7.739, 21.705, 19.46], [-11.282, 22.251, 19.458], [-14.818, 22.867, 19.443], [-12.866, 25.645, 19.435], [-5.181, 11.118, 22.494], [-3.213, 13.901, 22.494], [-6.756, 14.458, 22.494], [-4.788, 17.242, 22.494], [-8.331, 17.798, 22.494], [-11.874, 18.355, 22.494], [-6.362, 20.582, 22.494], [-9.905, 21.139, 22.494], [-13.448, 21.696, 22.494], [-11.48, 24.479, 22.494], [-4.656, 19.283, 25.354], [-6.625, 16.5, 25.354], [-10.168, 17.056, 25.354], [-8.199, 19.84, 25.354], [-11.742, 20.396, 25.354], [-15.285, 20.953, 25.354], [-9.774, 23.18, 25.354], [-13.317, 23.737, 25.354], [-5.05, 13.159, 25.354], [-3.082, 15.943, 25.354]]}, "structure_relaxed_by_DFT": {"cell_angstrom": [[3.937, 5.567, 0.0], [-11.81, 11.134, 0.0], [0.0, 0.0, 30.854]], "elements": ["Na", "Na", "Na", "Na", "Na", "Cl", "Cl", "Cl", "Cl", "Cl", "Na", "Na", "Na", "Na", "Na", "Cl", "Cl", "Cl", "Cl", "Cl", "Na", "Na", "Na", "Na", "Na", "Cl", "Cl", "Cl", "Cl", "Cl", "Na", "Na", "Na", "Na", "Na", "Cl", "Cl", "Cl", "Cl", "Cl", "Na", "Na", "Na", "Na", "Na", "Cl", "Cl", "Cl", "Cl", "Cl", "Pb", "Pb", "Pb", "Pb", "Pb", "Pb", "Pb", "Pb", "Pb", "Pb", "Pb", "Pb", "Pb", "Pb", "Pb", "Pb", "Pb", "Pb", "Pb", "Pb", "Pb", "Pb", "Pb", "Pb", "Pb", "Pb", "Pb", "Pb", "Pb", "Pb", "Pb", "Pb", "Pb", "Pb", "Pb", "Pb", "Pb", "Pb", "Pb", "Pb"], "positions_angstrom": [[-5.91, 13.923, 5.679], [-1.974, 8.356, 5.679], [-5.91, 8.356, 5.679], [1.963, 2.788, 5.679], [-1.974, 2.788, 5.679], [-5.898, 11.134, 5.5], [-1.961, 5.567, 5.5], [-5.898, 5.567, 5.5], [-9.835, 11.134, 5.5], [1.975, 5.567, 5.5], [-7.864, 11.137, 7.423], [-3.927, 5.57, 7.423], [-3.927, 11.137, 7.423], [-11.8, 11.137, 7.423], [0.01, 5.57, 7.423], [-7.873, 13.918, 7.505], [-3.937, 8.351, 7.505], [-7.873, 8.351, 7.505], [-0.0, 2.784, 7.505], [-0.0, 8.351, 7.505], [-5.905, 13.918, 9.481], [-1.968, 8.351, 9.481], [-5.905, 8.351, 9.481], [1.968, 2.784, 9.481], [-1.968, 2.784, 9.481], [-5.905, 11.134, 9.481], [-1.968, 5.567, 9.481], [-5.905, 5.567, 9.481], [-9.842, 11.134, 9.481], [1.968, 5.567, 9.481], [-7.872, 11.134, 11.468], [-3.944, 5.578, 11.481], [-3.937, 11.138, 11.483], [3.934, 5.571, 11.458], [-0.008, 5.578, 11.465], [-7.887, 13.919, 11.459], [-3.938, 8.358, 11.458], [-7.887, 8.352, 11.457], [-0.001, 2.791, 11.461], [0.006, 8.362, 11.46], [-5.929, 13.908, 13.334], [-1.964, 8.379, 13.332], [-5.919, 8.354, 13.324], [1.955, 2.789, 13.35], [-1.964, 2.812, 13.345], [-5.921, 11.13, 13.375], [-1.963, 5.593, 13.373], [-1.972, 11.149, 13.384], [-9.854, 11.131, 13.36], [1.967, 5.582, 13.357], [-4.311, 19.245, 16.617], [-6.262, 16.414, 16.533], [-9.804, 16.934, 16.524], [-7.877, 19.744, 16.609], [-11.45, 20.281, 16.605], [-14.968, 20.856, 16.592], [-9.404, 23.041, 16.556], [-12.947, 23.652, 16.596], [-4.669, 13.117, 16.616], [-2.735, 15.873, 16.561], [-2.727, 17.917, 19.248], [-4.656, 15.117, 19.291], [-8.205, 15.672, 19.307], [-6.278, 18.464, 19.252], [-9.817, 19.008, 19.25], [-13.345, 19.553, 19.26], [-7.812, 21.784, 19.307], [-11.365, 22.344, 19.286], [-14.914, 22.916, 19.265], [-12.933, 25.688, 19.273], [-5.055, 11.024, 22.123], [-3.087, 13.808, 22.123], [-6.63, 14.364, 22.123], [-4.661, 17.148, 22.123], [-8.204, 17.705, 22.123], [-11.747, 18.262, 22.123], [-6.236, 20.488, 22.123], [-9.779, 21.045, 22.123], [-13.322, 21.602, 22.123], [-11.354, 24.385, 22.123], [-4.53, 19.189, 24.984], [-6.498, 16.406, 24.984], [-10.041, 16.962, 24.984], [-8.073, 19.746, 24.984], [-11.616, 20.303, 24.984], [-15.159, 20.86, 24.984], [-9.648, 23.086, 24.984], [-13.191, 23.643, 24.984], [-4.924, 13.066, 24.984], [-2.956, 15.849, 24.984]]}, "run_times": ["search of a film's placings with PET-MAD (90 atoms): 45 s on 16 vCPUs (Intel Xeon).", "r²SCAN+rVV10 relaxation of a slab, 5 runs (40 to 90 atoms): 27 to 146 s each on 16 vCPUs (AMD EPYC, Intel Xeon).", "r²SCAN+rVV10 relaxation of a joined cell (90 atoms): 337 s on 16 vCPUs (Intel Xeon).", "r²SCAN+rVV10 relaxation of a bare slab, 2 runs (50 atoms): 46 to 65 s each on 16 vCPUs (Intel Xeon).", "r²SCAN+rVV10 relaxation of a bare film in the DFT code, 2 runs (40 atoms): 102 to 149 s each on 16 vCPUs (Intel Xeon).", "r²SCAN+rVV10 single point of a crystal (2 atoms): 5 s on 16 vCPUs (Intel Xeon).", "HSE06 single point of a crystal (2 atoms): 12 s on 16 vCPUs (Intel Xeon).", "r²SCAN+rVV10 single point of a joined cell (90 atoms): 60 s on 16 vCPUs (Intel Xeon)."]}